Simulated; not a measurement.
{"formula": "NbNiAs", "space_group": "Pnma", "property": "Seebeck coefficient against doping and temperature", "of": {"carriers": "electrons"}, "method": {"name": "Boltzmann equation at a constant relaxation time, on r²SCAN's bands with spin–orbit coupling", "program": "The DFT code and BoltzTraP2 26.3.1", "known_error": "In our tests on six undoped semimetals at 300 K, it had the wrong sign in four, and missed the measured coefficients by 9 to 177 μV/K. In later tests with the DFT code on ScAs and WSi₂, whose bands overlap by over 1 eV, it had the right signs, and missed their small coefficients by up to 7 μV/K. Our only test on a doped crystal whose bands overlap by over 0.1 eV in r²SCAN was Cu₃SbSe₄, which is really a semiconductor, and there it missed measured coefficients by up to 340 μV/K."}, "notes": ["BoltzTraP2 interpolated the bands from 803 k-points that symmetry leaves distinct, and misses further points near the edges by about 6 meV.", "Each mass is that of one parabolic band with as many electrons and the same conductivity or Seebeck coefficient. Those are of the electrons alone, and count the undoped crystal's own among them.", "The values without an axis are for grains of all orientations side by side.", "While one sign of carrier conducts, the coefficient depends on how the relaxation time changes with energy, and not on its length. The second set of values has scattering in proportion to the density of states, which in doped crystals missed measurements by more, nearly always falling short, and sometimes had the wrong sign. Among undoped semimetals it had the measured sign in CoSi, NbP, NbAs, TaAs and ScAs, but on r²SCAN's bands not in Fe₂VAl.", "Doping only moves the Fermi level in the static crystal's bands, which is crude at 10²¹ per cm³. Phonon drag and polarons are left out, and whether the crystal can be so doped or so heated isn't calculated."], "caution": "Some of these results are doubtful; see the notes after them.", "values": {"net_doping_per_cm3": [1e+18, 1e+19, 1e+20, 1e+21], "seebeck_coefficient_microvolt_per_K": {"300 K": [14, 14, 8, -40], "600 K": [4, 4, -1, -42], "900 K": [-2, -2, -5, -30]}, "seebeck_coefficient_with_scattering_by_density_of_states_microvolt_per_K": {"300 K": [-7, -6, -6, 4], "600 K": [-10, -10, -9, 3], "900 K": [-10, -9, -8, 2]}, "seebeck_coefficient_by_axis_microvolt_per_K": {"a": {"300 K": [10, 9, 3, -40], "600 K": [1, 0, -5, -46], "900 K": [-4, -4, -7, -33]}, "b": {"300 K": [3, 2, -3, -42], "600 K": [-13, -13, -18, -49], "900 K": [-20, -21, -23, -42]}, "c": {"300 K": [27, 27, 23, -37], "600 K": [23, 22, 18, -31], "900 K": [16, 16, 13, -15]}}, "conductivity_over_relaxation_time_1e18_per_ohm_m_s": {"300 K": [77, 77, 76, 98], "600 K": [93, 92, 92, 110], "900 K": [110, 110, 110, 120]}, "conductivity_over_relaxation_time_by_axis_1e18_per_ohm_m_s": {"a": {"300 K": [78, 78, 77, 110], "600 K": [96, 96, 97, 110], "900 K": [120, 120, 120, 120]}, "b": {"300 K": [70, 70, 70, 99], "600 K": [84, 84, 85, 100], "900 K": [99, 99, 99, 110]}, "c": {"300 K": [83, 83, 80, 88], "600 K": [97, 97, 96, 100], "900 K": [110, 110, 110, 110]}}, "undoped_seebeck_coefficient_microvolt_per_K": {"300 K": 14, "600 K": 4, "900 K": -2}, "undoped_seebeck_coefficient_with_scattering_by_density_of_states_microvolt_per_K": {"300 K": -7, "600 K": -10, "900 K": -10}, "undoped_seebeck_coefficient_by_axis_microvolt_per_K": {"a": {"300 K": 10, "600 K": 1, "900 K": -4}, "b": {"300 K": 3, "600 K": -13, "900 K": -20}, "c": {"300 K": 28, "600 K": 23, "900 K": 16}}, "undoped_conductivity_over_relaxation_time_1e18_per_ohm_m_s": {"300 K": 77, "600 K": 93, "900 K": 110}, "undoped_conductivity_over_relaxation_time_by_axis_1e18_per_ohm_m_s": {"a": {"300 K": 78, "600 K": 96, "900 K": 120}, "b": {"300 K": 70, "600 K": 84, "900 K": 99}, "c": {"300 K": 83, "600 K": 97, "900 K": 110}}, "undoped_carriers_of_each_sign_per_cm3": {"300 K": 3.1e+20, "600 K": 5e+20, "900 K": 8.3e+20}, "fermi_level_above_the_conduction_band_bottom_eV": {"300 K": [0.21, 0.21, 0.22, 0.32], "600 K": [0.22, 0.22, 0.23, 0.3], "900 K": [0.22, 0.22, 0.23, 0.29]}, "conductivity_mass_in_electron_masses": {"300 K": [0.23, 0.23, 0.24, 0.31], "600 K": [0.29, 0.29, 0.3, 0.36], "900 K": [0.39, 0.39, 0.4, 0.46]}, "seebeck_mass_in_electron_masses": {"300 K": [1.1, 1.1, 1.2, 1.9], "600 K": [1.4, 1.4, 1.4, 1.7], "900 K": [1.6, 1.6, 1.6, 1.7]}, "highest_power_factor_over_relaxation_time_1e10_W_per_m_K2_s": {"300 K": 16, "600 K": 19, "900 K": 11}, "doping_at_that_power_factor_per_cm3": {"300 K": 1e+21, "600 K": 1e+21, "900 K": 1e+21}, "seebeck_coefficient_at_that_power_factor_microvolt_per_K": {"300 K": -40, "600 K": -42, "900 K": -30}, "overlap_of_these_bands_eV": 0.33}, "structure": {"cell": {"a": 6.315, "b": 3.699, "c": 7.259}, "sites": [["Nb", "4c", 0.0166, 0.25, 0.1636], ["Ni", "4c", 0.1613, 0.25, 0.5749], ["As", "4c", 0.2902, 0.25, 0.8813]], "relaxed_in": "r²SCAN", "starting_structure": "a calculated one from the Materials Project"}, "ground_state": {"method": "r²SCAN", "program": "dft", "energy_above_hull_meV_per_atom": 0, "magnetic_order": "none"}, "notes_on_the_results": {"notes": ["The undoped crystal's own electrons and holes change the coefficient by 10 μV/K or more up to 10²¹ per cm³ at 300 K, up to 10²¹ at 600 K and up to 10²¹ at 900 K, and the second set's often at heavier doping and lower temperature too. Those values, of which some even have their sign reversed, hang on the overlap, and on giving electrons and holes the same relaxation time. r²SCAN can close a real gap. HSE06 gives these bands no gap.", "The bands have an overlap of 0.33 eV, against an overlap of 0.37 eV without spin–orbit coupling. A narrow gap or an overlap can change much with the method, and these results with it.", "Within 0.3 eV of their bottom, the conduction bands have minima at a point near k = (0.5, 0.17, 0.5) (2 valleys, shared by 2 bands), at a point near k = (0, 0.23, 0) (2 valleys, 0.04 eV higher), at a point near k = (0, 0.07, 0.1) (4 valleys, 0.21 eV higher), at a point near k = (0.35, 0, 0.13) (2 valleys, 0.23 eV higher) and further off at other points. Here k is in the reciprocal axes of the conventional cell. Valleys with a barrier of under 15 meV between them count as one.", "If the real crystal has a gap, even HSE06 may leave it too narrow or closed, since the structure was relaxed without one, which can move the bonds that set it.", "The undoped values hang on the overlap, and the coefficient above all on the assumption that electrons and holes have the same relaxation time. At 300 and 600 K the two sets disagree even in its sign, so the bands alone don't settle it.", "The highest power factor is sought among the dopings of 10¹⁷ to 10²¹ per cm³ that give the coefficient the carriers' own sign, and leave the Fermi level within 0.5 eV of the overlap. At 300, 600 and 900 K it is still rising at one of those limits. At 300, 600 and 900 K its coefficient is under 100 μV/K in size, so the carriers' own conduction of heat would leave a poor thermoelectric."]}, "run_times": {"this_property": ["r²SCAN+SOC single point with band energies, 7 runs (12 atoms, 320 k-points): from 39 s (bands at 52 k-points) to 69 s (bands at 132 k-points) on 16 vCPUs (AMD EPYC), summing to 6.2 min.", "BoltzTraP2, band interpolation and Boltzmann transport (12 atoms, 16 bands, 803 irreducible k-points): 39 s on 4 vCPUs (AMD EPYC).", "BoltzTraP2, band interpolation and search for valleys (12 atoms, 16 bands, 803 irreducible k-points): 29 s on 4 vCPUs (AMD EPYC).", "Together these used 1.7 vCPU-hours."]}}